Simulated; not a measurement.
{"formula": "C3H9AlO9", "space_group": "R-3", "property": "phonon spectrum", "method": {"name": "harmonic phonons by finite displacements in r²SCAN+rVV10", "program": "The DFT code for the forces and phonopy 4.13 for the interpolation, with our own scripts for the force constants and sums", "known_error": "In our tests of r²SCAN on insulators without moments, the highest optical frequency at Γ, without any longitudinal shift, was typically 1.3% from the measured one (91 crystals) and the entropy at 298 K 1.2% (62), with nine in ten within about 6 and 4%, but one soft polar mode was 30% too low."}, "notes": ["The force constants are from frozen waves at 4 distinct wavevectors, on a superlattice that is at least 15 Å across.", "The LO–TO splitting is from Born charges and ε∞ found by perturbation theory with r²SCAN.", "The optical frequencies at Γ are without the shift of the longitudinal modes.", "The sums over the modes are given whether or not the crystal survives to each temperature, and leave out anharmonicity and thermal expansion.", "The low modes, which move whole molecules or free atoms against one another, weren't tested against measurement.", "An instability between the calculated wavevectors could be missed, as could a weak one to a uniform strain.", "The Debye temperature is that of a Debye spectrum with the same mean frequency, and can lie far from the usual one, which rests on the sound waves.", "The dispersion's lines are in the reciprocal axes of the conventional cell, and run from Γ up to the wave that doubles the primitive cell. A point with * is interpolated, which is least sure for the lowest branches, and can make a real mode imaginary. At ζ = 0 the longitudinal modes have their shift for that direction. Only the lowest and the highest modes are listed, and … stands for the rest.", "Wavevectors q are in the reciprocal axes of the conventional cell.", "The remaining notes are on the crystal's structure and ground state.", "In a crystal of molecules, the gap in r²SCAN+rVV10 was typically 35 to 45% narrower than by G₀W₀ in our tests."], "caution": "Some of these results are doubtful; see the notes after them.", "values": {"has_imaginary_modes": null, "highest_frequency_cm-1": 3230, "optical_frequencies_at_gamma_cm-1": [47, 63, 63, 79, 102, 102, 107, 107, 120, 136, 136, 137, 137, 158, 160, 160, 182, 182, 184, 184, 188, 203, 203, 211, 211, 214, 218, 244, 251, 251, 254, 254, 259, 300, 300, 300, 300, 311, 315, 327, 327, 333, 333, 379, 382, 382, 389, 399, 399, 405, 407, 560, 560, 569, 569, 591, 596, 744, 744, 756, 760, 760, 781, 820, 820, 832, 832, 842, 870, 886, 886, 900, 902, 925, 925, 991, 991, 993, 993, 997, 1008, 1082, 1083, 1083, 1085, 1085, 1088, 1386, 1386, 1387, 1390, 1390, 1398, 1404, 1404, 1404, 1406, 1410, 1410, 1610, 1610, 1612, 1612, 1625, 1633, 1704, 1704, 1715, 1715, 1716, 1719, 2987, 2996, 2996, 2996, 2996, 2996, 3001, 3008, 3008, 3050, 3050, 3066, 3160, 3160, 3183, 3183, 3196, 3212], "highest_longitudinal_frequency_at_gamma_cm-1": 3229, "frequencies_at_zone_boundary_cm-1": {"q = (1/2, 0, 1/2)": [30, 41, 52, 59, 62, 62, 83, 84, 97, 107, 114, 124, 129, 132, 136, 148, 154, 157, 174, 175, 185, 190, 197, 202, 209, 211, 218, 220, 224, 228, 229, 237, 250, 253, 263, 270, 272, 282, 299, 307, 317, 319, 323, 328, 350, 350, 360, 363, 383, 388, 399, 401, 408, 411, 563, 565, 574, 586, 602, 607, 747, 747, 750, 759, 770, 776, 818, 818, 832, 835, 859, 861, 888, 891, 904, 910, 920, 923, 990, 991, 996, 999, 1004, 1006, 1081, 1082, 1083, 1086, 1086, 1087, 1386, 1386, 1390, 1392, 1393, 1396, 1404, 1404, 1406, 1408, 1411, 1412, 1607, 1611, 1612, 1619, 1635, 1653, 1704, 1705, 1712, 1718, 1719, 1721, 2987, 2996, 2996, 2996, 2997, 2998, 3001, 3011, 3033, 3038, 3060, 3084, 3162, 3163, 3183, 3185, 3211, 3221], "q = (0, 1/2, 1)": [44, 55, 57, 62, 67, 73, 77, 80, 98, 108, 108, 117, 125, 136, 144, 153, 158, 162, 177, 181, 197, 200, 203, 207, 211, 217, 218, 224, 232, 232, 233, 238, 246, 249, 252, 262, 268, 272, 283, 290, 317, 320, 335, 336, 350, 354, 357, 362, 373, 377, 392, 396, 415, 416, 566, 577, 587, 588, 607, 613, 745, 748, 755, 764, 765, 770, 817, 822, 833, 837, 850, 862, 888, 898, 904, 916, 917, 918, 993, 995, 998, 1002, 1004, 1005, 1081, 1082, 1083, 1085, 1087, 1087, 1385, 1386, 1389, 1391, 1395, 1396, 1403, 1404, 1405, 1408, 1410, 1413, 1598, 1598, 1607, 1619, 1651, 1664, 1704, 1706, 1712, 1719, 1720, 1720, 2988, 2993, 2996, 2996, 2998, 2998, 3000, 3011, 3026, 3042, 3060, 3080, 3165, 3174, 3180, 3188, 3212, 3214], "q = (0, 0, 3/2)": [60, 60, 64, 64, 73, 86, 93, 93, 94, 94, 108, 115, 126, 139, 139, 151, 158, 158, 195, 195, 198, 198, 198, 212, 212, 218, 221, 221, 232, 242, 244, 244, 246, 246, 249, 262, 262, 263, 265, 265, 325, 330, 347, 347, 349, 350, 356, 356, 372, 372, 378, 378, 412, 429, 582, 582, 594, 594, 607, 616, 742, 742, 759, 759, 771, 775, 819, 819, 832, 832, 849, 853, 899, 899, 906, 914, 917, 917, 987, 997, 997, 1004, 1004, 1016, 1081, 1082, 1082, 1085, 1085, 1090, 1385, 1385, 1388, 1390, 1390, 1398, 1403, 1403, 1406, 1408, 1411, 1411, 1596, 1596, 1598, 1598, 1654, 1696, 1704, 1704, 1715, 1715, 1719, 1724, 2991, 2992, 2992, 2997, 2997, 2998, 3000, 3007, 3007, 3047, 3047, 3141, 3167, 3167, 3169, 3169, 3214, 3222]}, "dispersion_cm-1": {"(ζ, 0, 0)": {"ζ = 0": [0, 0, 0, 47, 63, 63, 79, 102, 102, 107, 108, 119, 136, 136, 137, 138, 158, 160, 160, 182, 182, "…", 3160, 3160, 3183, 3196, 3212, 3218], "ζ = 3/4*": [51, 56, 58, 68, 72, 75, 79, 87, 91, 105, 108, 111, 126, 133, 143, "…", 3167, 3175, 3194, 3200, 3224], "ζ = 3/2": [44, 55, 57, 62, 67, 73, 77, 80, 98, 108, 108, 117, 125, 136, 144, "…", 3174, 3180, 3188, 3212, 3214]}, "(ζ, ζ, 0)": {"ζ = 0": [0, 0, 0, 47, 63, 63, 79, 102, 102, 107, 108, 119, 136, 136, 137, 138, 158, 160, 160, 182, 182, "…", 3160, 3160, 3183, 3196, 3212, 3218], "ζ = 1/3*": [38, 53, 55, 66, 68, 75, 80, 82, 95, 100, 110, 116, 125, 132, 141, "…", 3173, 3178, 3186, 3212, 3218], "ζ = 1/2": [44, 55, 57, 62, 67, 73, 77, 80, 98, 108, 108, 117, 125, 136, 144, "…", 3174, 3180, 3188, 3212, 3214]}, "(0, 0, ζ)": {"ζ = 0": [0, 0, 0, 47, 63, 63, 81, 102, 102, 107, 107, 119, 136, 136, 137, 137, 158, 160, 160, 182, 182, 184, 184, 190, "…", 3144, 3160, 3160, 3183, 3183, 3196, 3229], "ζ = 3/4*": [47, 47, 57, 66, 66, 71, 87, 87, 97, 103, 103, 111, 127, 127, 139, 151, 158, 158, 186, 186, 193, 194, 194, "…", 3142, 3161, 3161, 3179, 3179, 3201, 3229], "ζ = 3/2": [60, 60, 64, 64, 73, 86, 93, 93, 94, 94, 108, 115, 126, 139, 139, 151, 158, 158, 195, 195, 198, 198, 198, "…", 3141, 3167, 3167, 3169, 3169, 3214, 3222]}}, "density_of_states": {"bin_width_cm-1": 200, "percent_of_modes": [17, 22, 5, 6, 12, 6, 5, 5, 9, 0, 0, 0, 0, 0, 5, 8, 1]}, "mean_frequency_cm-1": 1024, "mean_frequency_by_element_cm-1": {"Al": 425, "H": 1662, "C": 914, "O": 489}, "debye_temperature_of_the_mean_frequency_K": 1964, "widest_gap_cm-1": 1263, "branch_groups": [{"branches": 54, "range_cm-1": [0, 447], "kinetic_energy_percent": {"O": 71, "C": 14}}, {"branches": 6, "range_cm-1": [560, 616], "kinetic_energy_percent": {"O": 54, "Al": 38}}, {"branches": 6, "range_cm-1": [742, 781], "kinetic_energy_percent": {"H": 72, "O": 21}}, {"branches": 6, "range_cm-1": [816, 871], "kinetic_energy_percent": {"H": 50, "O": 38, "C": 11}}, {"branches": 6, "range_cm-1": [886, 925], "kinetic_energy_percent": {"H": 72, "O": 23}}, {"branches": 6, "range_cm-1": [987, 1016], "kinetic_energy_percent": {"H": 94}}, {"branches": 6, "range_cm-1": [1081, 1090], "kinetic_energy_percent": {"H": 59, "C": 36}}, {"branches": 12, "range_cm-1": [1385, 1413], "kinetic_energy_percent": {"H": 44, "O": 35, "C": 21}}, {"branches": 6, "range_cm-1": [1596, 1696], "kinetic_energy_percent": {"C": 64, "O": 23, "H": 13}}, {"branches": 6, "range_cm-1": [1703, 1724], "kinetic_energy_percent": {"H": 89}}, {"branches": 7, "range_cm-1": [2987, 3001], "kinetic_energy_percent": {"H": 92}}, {"branches": 5, "range_cm-1": [3007, 3144], "kinetic_energy_percent": {"H": 93}}, {"branches": 6, "range_cm-1": [3160, 3230], "kinetic_energy_percent": {"H": 94}}], "zero_point_energy_meV_per_atom": 190.4, "vibrational_free_energy_meV_per_atom": {"50 K": 190, "100 K": 189, "200 K": 183, "298 K": 172, "600 K": 118, "1000 K": 6}, "vibrational_entropy_J_per_K_mol_atoms": {"50 K": 1.2, "100 K": 3.6, "200 K": 8.3, "298 K": 12.3, "600 K": 22.0, "1000 K": 31.4}, "isochoric_heat_capacity_J_per_K_mol_atoms": {"50 K": 2.1, "100 K": 5.1, "200 K": 8.8, "298 K": 11.3, "600 K": 16.5, "1000 K": 20.0}, "isochoric_specific_heat_at_298_K_J_per_g_K": 1.15, "mean_on_site_force_constant_N_per_m": {"Al": 359, "H": 225, "C": 942, "O": 490}, "rms_displacement_along_one_axis_at_298_K_Å": null, "rms_displacement_along_one_axis_at_0_K_Å": null, "rms_displacement_by_axis_at_298_K_Å": null}, "structure": {"cell": {"a": 9.498, "c": 16.7}, "sites": [["Al", "6c", 0, 0, 0.228], ["H", "18f", 0.013, 0.2636, 0.276], ["H", "18f", 0.0255, 0.2657, 0.1144], ["H", "18f", 0.0888, 0.8801, 0.6609], ["C", "18f", 0.0648, 0.5409, 0.7837], ["O", "18f", 0.0071, 0.8441, 0.7051], ["O", "18f", 0.0151, 0.8446, 0.1637], ["O", "18f", 0.0348, 0.444, 0.2593]], "relaxed_in": "r²SCAN+rVV10", "starting_structure": "a measured one from the Crystallography Open Database"}, "ground_state": {"method": "r²SCAN+rVV10", "program": "dft", "energy_above_hull_meV_per_atom": 66, "magnetic_order": "none"}, "notes_on_the_results": {"notes": ["The zone's boundary is listed only where a wave doubles the cell. The softest mode there has 68% of its kinetic energy on O, 17% on C and 13% on Al.", "A mode at Γ or on the zone's boundary is too soft, beside the calculation's noise, to be sure of its frequency or that it's real, so the displacements are unsettled and may be far off, and the sums at 50 to 200 K are less sure than the rest."]}, "run_times": {"this_property": ["r²SCAN+rVV10 single point, 202 runs: from 5 s (44 atoms, 32 k-points) to 53 s (88 atoms, 16 k-points) on 16 vCPUs, summing to 61 min.", "r²SCAN DFPT permittivity and Born charges with their ground state (44 atoms, 3×3×3 k-mesh, further k-points of its own for the field's response): 11 s on 16 vCPUs (Intel Xeon).", "phonopy, phonon spectrum and thermal properties from given force constants (44 atoms): 35 s on 4 vCPUs (Intel Xeon).", "phonopy, phonon density of states from given force constants (44 atoms): 5 s on 4 vCPUs (Intel Xeon).", "phonopy, phonon dispersion from given force constants (44 atoms): 4 s on 4 vCPUs (Intel Xeon).", "Together these used 16 vCPU-hours."]}}